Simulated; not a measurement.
{"material": "amorphous Ti₄₂N₃₆Zr₂₂", "family": "amorphous metals", "design": {"base": "Ti", "second": "N", "second_percent": 36, "third": "Zr", "third_percent": 22, "fourth": null, "fourth_percent": 0}, "nominal_atomic_percent": {"N": 36.0, "Ti": 42.0, "Zr": 22.0}, "method": "One cell of this glass, which learned potentials quenched from the melt and DFT then relaxed. One cell's values scatter about the glass's. Where there is nitrogen, springs keep its atoms from pairing while a cell is hot, so a real melt might lose that nitrogen as gas. So fast a quench leaves more disorder than a real glass has, and the composition may really crystallise or unmix. VASP then calculated the cells in r²SCAN at one k-point, without spin. A cell counts as relaxed if no force is over 0.15 eV/Å. For the moduli, our DFT code relaxed the atoms of this cell further, to a tolerance of 0.01 eV/Å, in r²SCAN at one k-point, at VASP's volume and with spin treated as in VASP. No atom moved by more than 0.04 Å. Our DFT code then relaxed the atoms again under each of six strains, at ±1%. A cell gives no moduli if an atom then moves by over 0.15 Å. One k-point is coarse for a metal, so a finer mesh could move the moduli either way. The moduli are Voigt's averages, an upper bound. Neighbours are counted within the mean of their solid-angle shells (but within 0.4 Å of the sum of their covalent radii for a pair with N), and their means are over the atoms. The mean bond length averages each kind of bond's median. The formation energy is from the elements' crystals and molecules, whose runs had their own cutoff and k-meshes, with no correction.", "check_against_measurements": {"summary": "Against measurements on amorphous metals, this method's mean error, and its root-mean-square error in a change, were: density 3% high and 9% (31 cases); Young's modulus 9% low and 17% (58 cases, and 2 with no value). Over amorphous materials of all sorts, they were 1% high and 2% for 50 bond lengths, and 1% high and 13% for 53 coordination numbers. No formation energy or thermal conductivity was compared. Magnetisations were compared almost only for alloys rich in Fe, Co and Ni. The spins start parallel, so a dilute alloy can keep a moment here and really be no ferromagnet, as Co₄₅Y₅₅ did, with 0.12 T. Moduli for which DFT relaxed the atoms under strain, as here, weren't compared with measurements. In those that were, a learned potential proposed how the atoms shift, which relaxes them less fully, and so gives stiffer values. So this record's method is probably further below measured moduli, on average, than that comparison shows.", "properties": {"density": {"bar": "missed, with an error in a change of 9%, against a bar of 5.5% and 80% for predicting no change", "least_change_taken_as_resolved": "10%"}, "Young's modulus": {"bar": "unchecked", "least_change_taken_as_resolved": "22%"}}}, "atoms_in_the_cell": {"N": 36, "Ti": 42, "Zr": 22}, "density_g_per_cm3": 5.44, "youngs_modulus_gpa": 174.849, "mean_coordination": 9.98, "mean_bond_length_angstrom": 2.653, "formation_energy_ev_per_atom": -1.157, "bulk_modulus_gpa": 152.677, "shear_modulus_gpa": 66.78, "failures": [], "structure_from_the_learned_potential": {"cubic_cell_side_angstrom": 11.145, "positions_angstrom": {"N": [[7.179, 1.928, 2.043], [0.142, 8.459, 1.346], [10.723, 10.144, 6.874], [8.929, 2.259, 7.094], [7.812, 7.743, 5.046], [10.878, 4.671, 5.262], [5.901, 10.848, 4.977], [3.951, 3.515, 5.658], [1.579, 8.388, 9.792], [1.149, 3.909, 1.926], [7.227, 9.474, 11.021], [6.679, 2.714, 5.239], [8.501, 7.753, 2.1], [2.855, 5.512, 4.279], [10.51, 7.501, 7.833], [4.789, 7.35, 5.97], [3.478, 9.767, 10.956], [5.499, 7.263, 2.429], [1.405, 2.527, 6.696], [5.405, 10.257, 1.913], [7.888, 10.884, 7.507], [2.417, 10.563, 2.349], [8.826, 4.8, 10.426], [3.187, 11.016, 5.362], [11.059, 2.337, 9.518], [0.07, 1.78, 3.856], [10.082, 10.504, 10.02], [5.381, 6.412, 9.689], [3.23, 1.965, 0.493], [8.73, 11.024, 3.909], [4.018, 4.458, 1.867], [8.111, 4.964, 4.355], [3.245, 0.719, 8.469], [6.078, 0.395, 9.42], [10.71, 7.758, 4.188], [3.059, 3.303, 9.239]], "Ti": [[10.372, 6.976, 2.36], [4.594, 1.867, 9.881], [3.605, 7.551, 10.275], [10.403, 5.629, 6.999], [7.853, 3.339, 0.527], [2.132, 5.545, 2.365], [6.724, 8.691, 1.673], [4.193, 4.996, 8.891], [6.121, 8.86, 5.287], [9.616, 6.616, 9.51], [1.786, 0.452, 4.05], [8.355, 6.121, 0.685], [11.086, 9.209, 8.788], [10.663, 2.457, 5.878], [3.871, 0.232, 1.115], [1.817, 1.562, 9.917], [7.999, 10.323, 9.377], [7.266, 1.747, 8.554], [5.059, 2.689, 1.611], [10.447, 11.046, 5.004], [9.391, 6.401, 4.923], [5.059, 7.808, 7.995], [8.813, 8.967, 3.795], [5.321, 9.859, 10.224], [5.737, 3.483, 6.867], [4.213, 10.227, 3.734], [7.029, 5.156, 9.228], [6.773, 0.031, 3.153], [1.033, 6.247, 4.777], [9.248, 1.418, 2.706], [7.235, 6.438, 3.229], [0.063, 8.438, 6.057], [4.291, 7.085, 3.996], [0.808, 7.122, 0.006], [6.952, 7.695, 10.023], [4.517, 4.427, 3.757], [3.32, 2.533, 7.394], [10.144, 1.16, 10.902], [2.853, 9.878, 8.963], [7.168, 3.369, 3.462], [3.696, 5.55, 6.233], [8.279, 3.785, 5.965]], "Zr": [[2.785, 4.037, 0.115], [6.654, 6.146, 6.084], [1.109, 3.917, 8.402], [1.917, 3.454, 4.789], [4.729, 1.662, 4.777], [7.764, 0.851, 5.722], [5.13, 11.068, 7.362], [3.889, 8.528, 1.59], [1.654, 6.939, 8.128], [1.219, 8.837, 3.191], [9.365, 3.533, 8.809], [5.39, 5.781, 0.787], [1.306, 9.984, 0.296], [9.366, 9.02, 0.422], [10.825, 4.2, 0.225], [8.535, 8.722, 7.097], [1.224, 1.807, 1.752], [6.879, 0.556, 0.417], [3.071, 8.809, 6.004], [10.251, 4.101, 3.227], [9.969, 0.622, 8.047], [1.607, 0.26, 6.864]]}}, "structure_relaxed_by_dft": {"cubic_cell_side_angstrom": 11.134, "positions_angstrom": {"N": [[7.175, 1.911, 2.036], [0.143, 8.462, 1.331], [10.696, 10.083, 6.869], [8.912, 2.232, 7.088], [7.787, 7.742, 5.037], [10.759, 4.601, 5.244], [5.924, 10.899, 4.916], [3.935, 3.502, 5.647], [1.592, 8.377, 9.799], [1.13, 3.884, 1.913], [7.237, 9.458, 10.979], [6.709, 2.772, 5.234], [8.483, 7.705, 2.087], [2.852, 5.511, 4.325], [10.545, 7.473, 7.829], [4.778, 7.359, 5.997], [3.42, 9.774, 10.966], [5.406, 7.21, 2.498], [1.41, 2.508, 6.707], [5.432, 10.251, 1.793], [7.817, 10.874, 7.435], [2.36, 10.641, 2.321], [8.807, 4.761, 10.39], [3.24, 11.115, 5.38], [11.065, 2.308, 9.498], [0.14, 1.853, 3.885], [10.11, 10.475, 10.057], [5.344, 6.365, 9.698], [3.232, 1.994, 0.471], [8.749, 10.999, 3.897], [3.961, 4.456, 1.907], [8.086, 5.006, 4.331], [3.255, 0.742, 8.437], [6.057, 0.383, 9.414], [10.683, 7.789, 4.136], [3.062, 3.282, 9.262]], "Ti": [[10.355, 6.969, 2.349], [4.648, 1.919, 9.909], [3.606, 7.553, 10.297], [10.505, 5.621, 6.966], [7.924, 3.284, 0.583], [2.125, 5.495, 2.383], [6.688, 8.61, 1.623], [4.18, 4.951, 8.899], [6.114, 8.894, 5.265], [9.618, 6.58, 9.484], [1.822, 0.485, 4.072], [8.314, 6.091, 0.682], [11.061, 9.158, 8.829], [10.667, 2.396, 5.884], [3.864, 0.238, 1.117], [1.855, 1.598, 9.913], [7.936, 10.281, 9.29], [7.259, 1.712, 8.53], [5.045, 2.69, 1.666], [10.449, 11.01, 5.022], [9.377, 6.413, 4.898], [4.98, 7.876, 7.999], [8.789, 8.951, 3.756], [5.293, 9.865, 10.292], [5.745, 3.473, 6.839], [4.248, 10.278, 3.663], [6.992, 5.082, 9.289], [6.779, 0.017, 3.078], [1.009, 6.254, 4.696], [9.234, 1.407, 2.707], [7.175, 6.46, 3.264], [0.08, 8.398, 6.018], [4.216, 7.078, 4.068], [0.807, 7.085, 0.005], [6.862, 7.669, 10.023], [4.532, 4.447, 3.807], [3.311, 2.568, 7.378], [10.117, 1.145, 10.867], [2.862, 9.882, 8.958], [7.199, 3.388, 3.45], [3.689, 5.547, 6.286], [8.383, 3.836, 5.94]], "Zr": [[2.758, 4.07, 0.132], [6.649, 6.142, 6.122], [1.122, 3.929, 8.45], [1.89, 3.45, 4.812], [4.733, 1.686, 4.749], [7.757, 0.878, 5.668], [5.105, 11.074, 7.367], [3.849, 8.529, 1.628], [1.727, 6.985, 8.115], [1.184, 8.892, 3.166], [9.36, 3.469, 8.794], [5.382, 5.767, 0.816], [1.277, 9.976, 0.297], [9.344, 8.941, 0.354], [10.814, 4.21, 0.186], [8.554, 8.579, 7.14], [1.27, 1.784, 1.756], [6.93, 0.58, 0.369], [3.121, 8.89, 5.935], [10.289, 4.073, 3.212], [9.907, 0.537, 8.022], [1.584, 0.243, 6.892]]}}, "run_times": ["tight r²SCAN relaxation in our DFT code, 4 runs (100 atoms): 24 to 42 s each on 16 vCPUs (AMD EPYC, Intel Xeon).", "r²SCAN relaxations in our DFT code at a strain of each sign, 20 runs (100 atoms): 54 to 244 s each on 16 vCPUs (AMD EPYC, Intel Xeon)."]}